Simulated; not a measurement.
{"material": "AlN with Ca on 8.33% of the cation sites and Si on 8.33% of the cation sites, as a (0001) film at -1% biaxial strain", "wanted": "its permittivity, stiffness and piezoelectric constants", "series": ["AlN with 4 X on cation sites and 4 Si on cation sites, in a cell of 48 formula units, as a film at -1% strain: the element X changes", "AlN with 4 Ca on cation sites and 4 X on cation sites, in a cell of 48 formula units, as a film at -1% strain: the element X changes", "AlN with 4 Ca on cation sites and 4 Si on cation sites, in a cell of 48 formula units, as a film: the strain changes", "AlN with n Ca on cation sites and n Si on cation sites, in a cell of 48 formula units, as a film at -1% strain: the number n changes"], "method": "Plane-wave PAW DFT in our DFT code, at 0 K, in a neutral periodic cell of 48 formula units, Al40Ca4Si4N48, with a smooth cutoff centred at 570 eV (510 in HSE06). Structures were searched with the learned potential PET-MAD, and relaxed on the forces of r²SCAN+rVV10. The cations are in one fixed quasi-random arrangement. The film is a bulk cell with no surfaces, whose plane is held at this strain from the same composition's stress-free wurtzite phase (positive is tensile). Its height is free. Values in r²SCAN, PBEsol and LDA are each relaxed again in that functional, on its own lattice. Gaps are between the last filled and the first empty level on four k-points that include Γ, after a search for lower electronic states, and HSE06's are on the r²SCAN+rVV10 structures. Optical permittivities and Born charges are by perturbation theory, on k-points that our DFT code refines. The ions' harmonic response, the stiffness and the Berry phases are by finite differences on the k-point (¼, ¼, ¼).", "definitions": "Permittivities are relative and at fixed strain, stiffnesses are at fixed field, and piezoelectric constants are the proper ones. All are those of one domain, with no part from moving walls, hopping defects or a change of phase. Axis 3 is c, from a cation to the anion that it bonds along c, and the tensors are averaged about it. d33f = e33/C33 and e31f = e31 − e33·C13/C33 are a clamped film's, kt² = e33²/(e33² + ε₀·ε33·C33), and the sound speed is the longitudinal one at open circuit. Stiffnesses are the slopes of the stress in the strained state, and C13 is that of σ3. The effective polar frequency is that at which one vibration with all the Born charges' strength would give the ions' part of the permittivity. The shifts are means along axis 3, for a field or a strain along it, and linearity is tested only there. Coordinations are Hoppe's effective ones.", "known_errors": ["Mean errors of r²SCAN+rVV10 against measurements at room temperature, with marks that were set beforehand: undoped wurtzites' stiffness, 5% on 15 values (mark 10%); undoped wurtzites' piezoelectric constants, 17% on 6 values (mark 20%); undoped wurtzites' static permittivity, 8% on 5 values (mark 15%); AlScN's stiffness, 5% on 14 values (mark 10%) and 8% on 6 changes with doping (mark 50%); AlScN's piezoelectric constants e, 10% on 11 values (mark 20%) and 22% on 2 changes with doping (mark 50%); AlScN's piezoelectric constants d, 13% on 7 values (mark 30%); d33 in wurtzite alloys other than AlScN, 57% on 4 values (mark 30%), which misses; their gain in d33, 37% on 6 changes with doping (mark 50%); AlN alloys' coupling, 36% on 7 values (mark 30%) and 65% on 2 changes with doping (mark 50%), which misses; AlN alloys' sound speed, 6% on 5 values (mark 7%) and 20% on 3 changes with doping (mark 50%); AlN alloys' static permittivity, 19% on 8 values (mark 20%); wurtzites' optical permittivity, 12% on 11 values (mark 10%) and 37% on 5 changes with doping (mark 50%), which misses.", "For AlN and its alloys alone, the sizes were off by these amounts: static permittivity −35 to +15% (9 values); constants e −13 to +24% (14 values); constants d −22 to +28% (9 values); coupling −4 to +94% (7 values); stiffness −16 to +14% (19 values); optical permittivity −6 to −3% (3 values).", "Most alloys' measured values are films' or resonators', and laboratories differ by up to about half, so that error may not all be the method's. Strained films, GaN's piezoelectric constants and hosts other than AlN, GaN and ZnO weren't checked against measurements.", "Against denser k-meshes, in three alloys, the semilocal permittivities, stiffnesses and e33 moved by 0.2% at most, and the shears' e by under 2%.", "In 8 polar cells VASP, along our DFT code's patterns of shifts, differed on average by 12.6% in the ions' part of ε33, 1.2% in e33 and 0.3% in C33.", "In 12 nitride alloys, the standard deviation between two or three quasi-random arrangements was 0 to 8% in e33, 1 to 12% in d33f and 0 to 5% in ε33."], "phases": {"wurtzite": {"static_permittivity_33": {"r²SCAN+rVV10": 9.79, "r²SCAN": 9.81, "PBEsol": 10.47, "LDA": 10.24}, "static_permittivity_11": {"r²SCAN+rVV10": 8.22, "r²SCAN": 8.24, "PBEsol": 8.76, "LDA": 8.56}, "optical_permittivity_33": {"r²SCAN+rVV10": 4.53, "r²SCAN": 4.51, "PBEsol": 4.94, "LDA": 4.85}, "optical_permittivity_11": {"r²SCAN+rVV10": 4.33, "r²SCAN": 4.31, "PBEsol": 4.71, "LDA": 4.63}, "e33_C_per_m2": {"r²SCAN+rVV10": 1.32, "r²SCAN": 1.27, "PBEsol": 1.39, "LDA": 1.47}, "e31_C_per_m2": {"r²SCAN+rVV10": -0.58, "r²SCAN": -0.56, "PBEsol": -0.61, "LDA": -0.63}, "e15_C_per_m2": {"r²SCAN+rVV10": -0.45, "r²SCAN": -0.43, "PBEsol": -0.47, "LDA": -0.5}, "d33f_pm_per_V": {"r²SCAN+rVV10": 3.71, "r²SCAN": 3.56, "PBEsol": 4.2, "LDA": 4.22}, "e31f_C_per_m2": {"r²SCAN+rVV10": -1.0, "r²SCAN": -0.96, "PBEsol": -1.07, "LDA": -1.13}, "thickness_coupling_kt2_percent": {"r²SCAN+rVV10": 5.4, "r²SCAN": 4.9, "PBEsol": 5.9, "LDA": 6.4}, "C33_GPa": {"r²SCAN+rVV10": 357, "r²SCAN": 356, "PBEsol": 331, "LDA": 347}, "C11_GPa": {"r²SCAN+rVV10": 371, "r²SCAN": 370, "PBEsol": 346, "LDA": 362}, "C12_GPa": {"r²SCAN+rVV10": 145, "r²SCAN": 142, "PBEsol": 140, "LDA": 148}, "C13_GPa": {"r²SCAN+rVV10": 113, "r²SCAN": 111, "PBEsol": 111, "LDA": 118}, "C44_GPa": {"r²SCAN+rVV10": 100, "r²SCAN": 100, "PBEsol": 91, "LDA": 94}, "sound_speed_along_c_km_per_s": {"r²SCAN+rVV10": 10.69, "r²SCAN": 10.67, "PBEsol": 10.36, "LDA": 10.5}, "gap_eV": {"r²SCAN+rVV10": 3.67, "r²SCAN": 3.68, "PBEsol": 3.03, "LDA": 3.26, "HSE06": 4.47}, "lattice_constants_A": {"r²SCAN+rVV10": [3.109, 5.067], "r²SCAN": [3.113, 5.074], "PBEsol": [3.117, 5.075], "LDA": [3.092, 5.035]}, "what_explains_them_in_r²SCAN+rVV10": {"c_over_a": 1.63, "mean_u": 0.3787, "least_and_most_buckling_of_a_column_A": [0.4, 0.74], "volume_per_cation_site_A3": 21.21, "density_g_per_cm3": 3.301, "by_element": {"Al": {"coordination": 3.9, "bond_A": 1.883, "bader_charge_e": 2.5, "born_charge_11_33_e": [2.55, 2.69], "shift_against_N_pm_per_MV_per_cm": 0.24, "shift_against_N_pm_per_percent_of_strain": 0.82}, "Ca": {"coordination": 4.0, "bond_A": 2.21, "bader_charge_e": 1.41, "born_charge_11_33_e": [2.18, 2.22], "shift_against_N_pm_per_MV_per_cm": 0.15, "shift_against_N_pm_per_percent_of_strain": 1.88}, "Si": {"coordination": 3.9, "bond_A": 1.78, "bader_charge_e": 3.14, "born_charge_11_33_e": [3.1, 3.31], "shift_against_N_pm_per_MV_per_cm": 0.17, "shift_against_N_pm_per_percent_of_strain": 0.65}, "N": {"coordination": 3.7, "bond_A": 1.875, "bader_charge_e": -2.46, "born_charge_11_33_e": [-2.56, -2.7]}}, "mean_stress_in_the_plane_GPa": -4.3, "effective_polar_frequency_11_33_per_cm": [651, 589], "ions'_part_of_the_permittivity_33": {"linear": 5.27, "between fields of ±1 MV/cm": 5.27}, "with_the_ions_clamped": {"e33_C_per_m2": -0.49, "C33_GPa": 468}, "ions'_part_of_e33_C_per_m2": {"linear": 1.81, "between strains of ±0.5%": 1.81}}}}, "changes": {"from": "AlN with Ca on 8.33% of the cation sites and Si on 8.33% of the cation sites, as a (0001) film at 0% biaxial strain", "the wurtzite phase's static permittivity along c": {"r²SCAN+rVV10": -0.16, "r²SCAN": -0.15, "PBEsol": -0.18, "LDA": -0.17, "methods_agree_on_the_sign": "yes"}, "the wurtzite phase's e33, in C/m²": {"r²SCAN+rVV10": -0.2, "r²SCAN": -0.19, "PBEsol": -0.2, "LDA": -0.2, "methods_agree_on_the_sign": "yes"}, "the wurtzite phase's d33 with its plane clamped, in pm/V": {"r²SCAN+rVV10": -0.85, "r²SCAN": -0.85, "PBEsol": -0.98, "LDA": -0.97, "methods_agree_on_the_sign": "yes"}, "the wurtzite phase's thickness coupling kt², in %": {"r²SCAN+rVV10": -1.9, "r²SCAN": -1.9, "PBEsol": -2.1, "LDA": -2.2, "methods_agree_on_the_sign": "yes"}, "the wurtzite phase's C33, in GPa": {"r²SCAN+rVV10": 24, "r²SCAN": 24, "PBEsol": 24, "LDA": 26, "methods_agree_on_the_sign": "yes"}}, "r²SCAN+rVV10_structure_of_the_wurtzite_phase": {"cell_A": [[9.328, 0.0, 0.0], [0.0, 10.771, 0.0], [0.0, 0.0, 10.134]], "fractional_positions": {"Al": "0.0002 0.9982 0.9993; 0.1655 0.2490 0.9962; 0.0000 0.1672 0.2479; 0.1617 0.4123 0.2523; 0.9993 0.9994 0.4995; 0.1663 0.2535 0.4999; 0.9968 0.1674 0.7483; 0.1653 0.4126 0.7432; 0.0032 0.4992 0.9956; 0.1672 0.7492 0.0060; 0.9973 0.6640 0.2538; 0.1649 0.9177 0.2482; 0.9991 0.5017 0.5029; 0.1549 0.7517 0.4983; 0.9990 0.6681 0.7495; 0.1584 0.9169 0.7574; 0.3328 0.9952 0.9925; 0.5000 0.2554 0.0079; 0.3315 0.1682 0.2447; 0.4990 0.4167 0.2406; 0.4949 0.2520 0.4939; 0.3330 0.1599 0.7548; 0.3273 0.5008 0.0144; 0.4988 0.7419 0.0041; 0.5045 0.9195 0.2524; 0.5092 0.7496 0.4958; 0.5024 0.9126 0.7542; 0.8312 0.2594 0.9927; 0.6658 0.1669 0.2567; 0.6679 0.9983 0.5025; 0.8341 0.2485 0.4985; 0.6650 0.1690 0.7404; 0.8366 0.4198 0.7470; 0.6717 0.5034 0.0043; 0.8362 0.7477 0.9947; 0.8318 0.9195 0.2577; 0.6683 0.5009 0.4965; 0.8353 0.7514 0.5026; 0.6747 0.6693 0.7452; 0.8401 0.9146 0.7466", "Ca": "0.3327 0.0051 0.5060; 0.5036 0.4085 0.7617; 0.3337 0.6695 0.7521; 0.6698 0.0081 0.9882", "Si": "0.3313 0.6623 0.2532; 0.3292 0.4955 0.4931; 0.8370 0.4170 0.2518; 0.6716 0.6657 0.2551", "N": "0.9959 0.0007 0.1877; 0.1629 0.2520 0.1832; 0.0002 0.1688 0.4357; 0.1662 0.4234 0.4365; 0.0001 0.0055 0.6869; 0.1650 0.2456 0.6896; 0.9952 0.1678 0.9393; 0.1698 0.4163 0.9370; 0.9910 0.4949 0.1913; 0.1738 0.7417 0.1989; 0.9941 0.6617 0.4369; 0.1443 0.9061 0.4263; 0.0022 0.4999 0.6890; 0.1426 0.7625 0.6790; 0.0042 0.6632 0.9434; 0.1632 0.9133 0.9488; 0.3346 0.9976 0.1892; 0.5031 0.2489 0.1939; 0.3278 0.1948 0.4221; 0.4940 0.4267 0.4347; 0.3295 0.9928 0.7250; 0.4931 0.2228 0.6716; 0.3358 0.1697 0.9452; 0.4985 0.4259 0.9889; 0.3246 0.5062 0.2043; 0.5032 0.7324 0.2011; 0.3323 0.6579 0.4321; 0.5200 0.9050 0.4308; 0.3156 0.4864 0.6568; 0.5266 0.7580 0.6741; 0.3301 0.6622 0.9723; 0.4833 0.8966 0.9387; 0.6702 0.0030 0.2078; 0.8310 0.2637 0.1902; 0.6673 0.1698 0.4416; 0.8353 0.4153 0.4261; 0.6715 0.9997 0.6961; 0.8348 0.2549 0.6839; 0.6623 0.2044 0.9215; 0.8362 0.4245 0.9375; 0.6823 0.5064 0.2004; 0.8236 0.7457 0.1924; 0.6729 0.6636 0.4261; 0.8342 0.9161 0.4442; 0.6889 0.5103 0.6754; 0.8373 0.7497 0.6872; 0.6678 0.6649 0.9392; 0.8584 0.9023 0.9286"}}, "run_times": ["one phase's search with PET-MAD, and its r²SCAN+rVV10 relaxations in our DFT code, 2 runs (96 atoms): 128 to 129 s each on 8 vCPUs (AMD EPYC).", "one phase's r²SCAN+rVV10 relaxations in our DFT code as a clamped film, with starts and steps from PET-MAD (96 atoms): 170 s on 8 vCPUs (Intel Xeon).", "r²SCAN+rVV10 relaxations and responses to fields and strains, for 1 phase, in our DFT code (96 atoms): 1,020 s on 16 vCPUs (Intel Xeon).", "the phases relaxed again in r²SCAN, in our DFT code, with steps from PET-MAD (96 atoms): 240 s on 8 vCPUs (Intel Xeon).", "r²SCAN relaxations and responses to fields and strains, for 1 phase, in our DFT code (96 atoms): 542 s on 16 vCPUs (Intel Xeon).", "the phases relaxed again in PBEsol, in our DFT code, with steps from PET-MAD (96 atoms): 53 s on 8 vCPUs (Intel Xeon).", "PBEsol relaxations and responses to fields and strains, for 1 phase, in our DFT code (96 atoms): 1,335 s on 16 vCPUs (Intel Xeon).", "the phases relaxed again in LDA, in our DFT code, with steps from PET-MAD (96 atoms): 228 s on 8 vCPUs (Intel Xeon).", "LDA relaxations and responses to fields and strains, for 1 phase, in our DFT code (96 atoms): 807 s on 16 vCPUs (Intel Xeon).", "HSE06 single points in our DFT code, with a search for lower electronic states (96 atoms): 162 s on 16 vCPUs (Intel Xeon)."]}